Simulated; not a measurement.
{"formula": "NiPdGaAl", "space_group": "F-43m", "property": "plasma frequency and Fermi velocity", "method": {"name": "r²SCAN", "program": "The DFT code and BoltzTraP2 26.3.1", "known_error": "In our tests on 28 metals, its plasma frequencies missed the measured ones by 13% in the median and were mostly too high, most of all in the magnets Fe and FeSn, at 1.7 and 2.6 times the measured."}, "notes": ["BoltzTraP2 interpolated the bands from 145 irreducible k-points. The sums over the Fermi surface are at 300 K, without spin–orbit coupling. The plasma frequency is Drude's, unscreened. All electrons are taken to have one mean free path λ, which isn't calculated. Correlations that make electrons heavier are left out."], "structure": {"cell": {"a": 5.947}, "sites": [["Ni", "4a", 0, 0, 0], ["Pd", "4b", 0.5, 0.5, 0.5], ["Ga", "4c", 0.25, 0.25, 0.25], ["Al", "4d", 0.75, 0.75, 0.75]], "relaxed_in": "r²SCAN", "starting_structure": "a calculated one from the Alexandria database"}, "values": {"plasma_frequency_eV": 7.65, "rms_fermi_velocity_1e5_m_per_s": 9.06, "resistivity_times_mean_free_path_1e-16_ohm_m2": 7.71}, "ground_state": {"method": "r²SCAN", "program": "dft", "energy_above_hull_meV_per_atom": 93, "magnetic_order": "none"}, "notes_on_the_results": {"notes": ["On their own k-mesh, these sums have 0.36 states per eV and atom at the Fermi level."]}, "run_times": {"this_property": ["r²SCAN single point with band energies, 3 runs (4 atoms, 1,024 k-points): from 5 s (bands at 56 k-points) to 17 s (bands at 145 k-points) on 4 vCPUs (Intel Xeon), summing to 38 s.", "BoltzTraP2, band interpolation and Boltzmann transport, 2 runs (4 atoms, 3 bands): 8 s (56 irreducible k-points) and 9 s (145 irreducible k-points) on 4 vCPUs (AMD EPYC).", "Together these used 3.7 vCPU-minutes."]}}